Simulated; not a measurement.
{"formula": "Mg2TeSe", "space_group": "R3m", "property": "refractive index and optical absorption", "method": {"name": "r²SCAN+rVV10 by independent particles, moved to HSE06's gap, without excitons, local fields, phonons or spin–orbit coupling", "program": "dft", "known_error": "In our tests on 54 crystals with direct gaps over 1.2 eV, it missed the refractive index measured below the gap by 3% on average, while Abbe numbers were about a quarter too high, and absorption near the edge was often only half the measured."}, "notes": ["If p, d or f levels of Te form a band edge, spin–orbit coupling mixes them, which can shrink the spread between polarisations.", "The onsets share the error of HSE06's gap. In our tests on 150 semiconductors to which it gave 1 to 4 eV, HSE06 missed the measured gap by 0.3 eV on average, and was up to about 1 eV too narrow in ionic ones.", "The remaining notes are on the crystal's structure and ground state.", "The gap in r²SCAN+rVV10 is typically 20 to 30% too narrow, by our tests.", "With spin–orbit coupling a gap in r²SCAN+rVV10 is usually too narrow, so it needn't be nearer the real one than the gap without."], "caution": "Some of these results are doubtful; see the notes after them.", "values": {"refractive_index_at_long_wavelengths": 2.2, "electronic_permittivity": 4.84, "refractive_index_at_589_nm": 2.31, "refractive_index_at_589_nm_by_polarisation": {"across c": 2.31, "along c": 2.32}, "birefringence_at_long_wavelengths": 0.007, "birefringence_at_589_nm": 0.01, "abbe_number": null, "onset_of_direct_absorption_at_1_per_μm_eV": 3.16, "onset_above_band_gap_eV": 0.53, "onset_of_direct_absorption_at_10_per_μm_eV": 4.44, "direct_absorption_at_589_nm_per_μm": 0, "efficiency_of_an_ideal_solar_cell_0.5_μm_thick_by_direct_absorption_percent": 5.4}, "structure": {"cell": {"a": 4.368, "c": 21.47}, "sites": [["Mg", "3a", 0, 0, 0], ["Mg", "3a", 0, 0, 0.4874], ["Te", "3a", 0, 0, 0.617], ["Se", "3a", 0, 0, 0.1196]], "relaxed_in": "r²SCAN+rVV10", "starting_structure": "a calculated one from the Materials Project"}, "ground_state": {"method": "r²SCAN+rVV10", "program": "dft", "energy_above_hull_meV_per_atom": 38, "magnetic_order": "none"}, "notes_on_the_results": {"notes": ["Every transition is moved up by 0.28 eV, which makes the least direct gap 2.63 eV, as in HSE06. That is also its band gap.", "The transition across r²SCAN+rVV10's least direct gap, at Γ, is allowed: its Kane energy 2|p|²/m is 1.70 eV, as a mean over polarisations (2.5 across c and 0.00 along c). That is summed over the 2 transitions within about 0.03 eV of the lowest.", "Direct absorption that is under 1 per μm, but can still matter in a thick piece, begins at the least direct gap of 2.63 eV.", "Some polarisation reaches 1 per μm at 2.87 eV, and at 3.18 eV all of them do, a spread of 0.31 eV. By axis, it is first reached at 2.87 eV across c and 3.18 eV along c.", "Up to 10 eV, the mean ε₂, smoothed, has peaks of 13 at 5.6 eV and 8.9 at 7.2 eV.", "The mean index rises by 0.0987 from 656 to 486 nm, for an Abbe number of 13.3, which doesn't count, since the crystal absorbs at or near those wavelengths.", "Sunlight (AM1.5G) offers 4.7 mA/cm² above the band gap of 2.63 eV, of which a film 500 nm thick on a mirror, with no reflection at its front, absorbs 2.6. With only the radiative loss of a perfect absorber with that gap, a film's efficiency would be 5.4%.", "Spin–orbit coupling, which is left out, narrows the least direct gap by 0.29 eV, and may move the onsets by as much.", "The remaining notes are on the crystal's structure and ground state.", "Another structure of this formula, one from Alexandria in space group I-42d, lies 16 meV per atom below the crystal."]}, "run_times": {"this_property": ["HSE06 single point with band energies (4 atoms, 108 k-points, bands at 1 k-point): 15 s on 16 vCPUs (Intel Xeon).", "r²SCAN+rVV10 single point with independent-particle optics, 2 runs (4 atoms, 196 k-points): 13 s (1 k-point for the optics, 9 empty bands) and 1.8 min (22 empty bands) on 4 vCPUs (AMD EPYC).", "Together these used 12 vCPU-minutes."]}}